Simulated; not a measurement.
{"formula": "TiSnO3", "space_group": "R-3", "property": "point defect", "of": {"defect": "Nb on Ti's site"}, "method": {"name": "DD-RSH-CAM supercell at one k-point, with the atoms held where r²SCAN+rVV10 left them after a search in PBEsol, and corrected for its size", "program": "VASP 6.6.1, with our DFT code for the band gap and the permittivities, and pydefect 0.10.1 for the correction", "known_error": "Seventeen donors' levels were 0.19 eV from measured ones on average, but the six deeper than 0.1 eV were 0.4 off and the worst 1.7."}, "notes": ["Charges from +1 to −1 were calculated, in a supercell of 60 atoms whose images lie 10.1 Å apart. There, at one mean-value k-point, away from Γ, VASP relaxed ten defect structures with PBEsol, and then, with r²SCAN+rVV10, the best at each charge that the defect held. A relaxation stops, often at its first step in the second functional, once it is predicted to gain under 4 meV more in the first or 8 meV in the second, and that gain is counted. One that runs out of steps may have up to 50 meV left. The size correction (after Kumagai and Oba) uses a static permittivity of 10 to 30 by axis.", "Where Nb has a partly filled d or f shell, its levels are less sure, since its structures and spins come from semilocal functionals, and a hybrid too can misplace such a shell.", "Only the nearest neighbours are listed, so longer bonds may be left out.", "The remaining notes are on the crystal's structure and ground state.", "The gap in r²SCAN+rVV10 is typically 20 to 30% too narrow, by our tests."], "caution": "Some of these results are doubtful; see the notes after them.", "values": {"host_band_gap_eV": 2.51, "stable_charges": [1, 0, -1], "transition_levels": [{"charges": "+1/0", "above_valence_band_eV": 1.43, "below_conduction_band_eV": 1.08}, {"charges": "0/-1", "above_valence_band_eV": 1.86, "below_conduction_band_eV": 0.65}]}, "structure": {"cell": {"a": 5.061, "c": 20.541}, "sites": [["Ti", "6c", 0, 0, 0.1701], ["Sn", "6c", 0, 0, 0.393], ["O", "18f", 0.0012, 0.3554, 0.5519]], "relaxed_in": "r²SCAN+rVV10", "starting_structure": "a calculated one from the Materials Project"}, "ground_state": {"method": "r²SCAN+rVV10", "program": "our DFT code", "energy_above_hull_meV_per_atom": 27, "magnetic_order": "none"}, "notes_on_the_results": {"notes": ["VASP then ran DD-RSH-CAM on three of the defect's structures and on the perfect cell, with the atoms held. Those are the states that were stable in r²SCAN or might become so, with any other spin that lay lowest in PBEsol but that neither of the two could hold, and the hybrid hasn't tested any other charge. The valence-band top is the perfect cell's highest level, moved by r²SCAN's step from its k-point to the true top, and the gap of 2.5 eV is DD-RSH-CAM's by our DFT code. These values leave out spin–orbit coupling, which hardly changes the ground state's gap. DD-RSH-CAM's share of exact exchange falls from 100% at short range to 18% at long range, which is the inverse of the crystal's electronic permittivity, and is half way between at 0.4 Å. Where a band edge is made of d levels whose shell isn't full, DD-RSH-CAM's gap can be far too wide: by 1 to 3 eV in the monoxides from MnO to NiO (Liu et al., 2020, J. Phys.: Condens. Matter 32, 015502). In our tests it is 0.7 eV too wide in TiO₂, whose shell is empty, and in LiCoO₂, whose cobalt has no moment, it is 6.5 eV where HSE06 gives 4.2.", "As the Fermi level rises through the gap, the defect's charge goes from +1 to 0, then −1. (+1/0) lies 1.43 eV above the valence-band top and 1.08 eV below the conduction-band bottom. (0/−1) lies 1.86 eV above the valence-band top and 0.65 eV below the conduction-band bottom.", "Counting from the valence-band top, the study from r²SCAN+rVV10's energies, in HSE06's gap of 1.9 eV, has (+1/0) at 1.08 eV; (0/−1) at 1.35 eV. That puts (+1/0) 0.82 eV and (0/−1) 0.54 eV below HSE06's conduction-band bottom.", "At a charge of +1, it has 6 O at 1.99 to 2.02 Å, where Ti had 6 O at 1.92 to 1.99 Å. At a charge of 0, with one unpaired electron and 87% of the atoms' spin on one Ti and one Nb, it has 6 O at 2.00 to 2.08 Å, where Ti had 6 O at 1.92 to 1.99 Å. At a charge of −1, it has 6 O at 2.00 to 2.14 Å, where Ti had 6 O at 1.92 to 1.99 Å.", "At a charge of −1, DD-RSH-CAM leaves a force of 1.1 eV/Å, net of any in the perfect cell, on an atom, so that state might gain up to some tenths of an eV by relaxing."]}, "run_times": {"this_property": ["Our DFT code, r²SCAN DFPT permittivity and Born charges with their ground state (10 atoms, 108 k-points, further k-points of its own for the field's response): 14 s on 16 vCPUs (AMD EPYC).", "Our DFT code, RPA@r²SCAN dielectric matrix at one q-point with its ground state (10 atoms, 4 k-points, 634 empty bands, 150 eV screening cutoff): 9 s on 16 vCPUs (Intel Xeon).", "Our DFT code, DD-RSH-CAM single point (10 atoms, 108 k-points): 30 s on 16 vCPUs (Intel Xeon).", "Our DFT code, DD-RSH-CAM's screened stand-in single point with band energies (10 atoms, 108 k-points, bands at 2 k-points): 65 s on 16 vCPUs (Intel Xeon).", "Our DFT code, r²SCAN single point, 2 runs (10 atoms): 6 s (81 k-points) and 10 s (256 k-points) on 4 vCPUs (AMD EPYC).", "Our DFT code, r²SCAN single point with band energies, 3 runs (10 atoms, 81 k-points): from 8 s (bands at 33 k-points) to 10 s (bands at 69 k-points) on 4 vCPUs (AMD EPYC), summing to 26 s.", "Our DFT code, HSE06 single point with band energies (10 atoms, 108 k-points, bands at 2 k-points): 52 s on 16 vCPUs (Intel Xeon).", "Our DFT code, r²SCAN single point with band energies (10 atoms, 196 k-points, bands at 4 k-points): 5 s on 4 vCPUs (AMD EPYC 9R45).", "Our DFT code, r²SCAN DFPT Γ-point phonons, permittivity and Born charges with their ground state (10 atoms, 108 k-points, further k-points of its own for the field's response): 67 s on 4 vCPUs (Intel Xeon 6975P-C).", "pydefect, finite-size charge corrections, 12 runs: 2 to 3 s each on 4 vCPUs, summing to 26 s.", "Its runs, timed or not, include those on the perfect crystal, and the semilocal search for the defect's structures."]}}